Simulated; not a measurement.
{"formula": "SmSF", "space_group": "P4/nmm", "property": "refractive index and optical absorption", "method": {"name": "r²SCAN by independent particles, moved to HSE06's gap, without excitons, local fields, phonons or spin–orbit coupling", "program": "our DFT code"}, "notes": ["The 4f electrons of Sm are held in the core, so every transition from or to them is missing, and the real crystal can absorb light below these onsets.", "The onsets share the error of HSE06's gap. In our tests on six semiconductors with 4f electrons in the core, HSE06's gap was narrower than the measured one, mostly an edge of absorption, by 0.35 eV on average and by up to 0.6.", "The remaining notes are on the crystal's structure and ground state.", "Sm is calculated as trivalent, with its 4f electrons held in the core, so their moment and levels are left out. Its PAW file is pslibrary's, regenerated with an added f projector that was set by agreement with VASP.", "The gap in r²SCAN is typically 20 to 30% too narrow, by our tests."], "structure": {"origin_choice": 2, "cell": {"a": 3.875, "c": 6.878}, "sites": [["Sm", "2c", 0.25, 0.25, 0.2274], ["S", "2c", 0.25, 0.25, 0.6473], ["F", "2a", 0.75, 0.25, 0]], "relaxed_in": "r²SCAN", "starting_structure": "a measured one from the Crystallography Open Database"}, "values": {"refractive_index_at_long_wavelengths": 2.31, "electronic_permittivity": 5.35, "refractive_index_at_589_nm": 2.43, "refractive_index_at_589_nm_by_polarisation": {"across c": 2.5, "along c": 2.27}, "birefringence_at_long_wavelengths": 0.178, "birefringence_at_589_nm": 0.236, "abbe_number": null, "onset_of_direct_absorption_at_1_per_μm_eV": 2.6, "onset_above_band_gap_eV": 0.46, "onset_of_direct_absorption_at_10_per_μm_eV": 4.59, "direct_absorption_at_589_nm_per_μm": 0, "efficiency_of_an_ideal_solar_cell_0.5_μm_thick_by_direct_absorption_percent": 10.1}, "ground_state": {"method": "r²SCAN", "program": "our DFT code", "energy_above_hull_meV_per_atom": 0, "magnetic_order_without_4f_moments": "none"}, "notes_on_the_results": {"notes": ["Every transition is moved up by 0.49 eV, which makes the least direct gap 2.14 eV, as in HSE06. That is also its band gap.", "The transition across r²SCAN's least direct gap, at Γ, is forbidden or nearly so: its Kane energy 2|p|²/m is under 0.01 eV. The first transition at that point whose mean Kane energy is 1 eV or more lies 1.57 eV higher.", "Direct absorption that is under 1 per μm, but can still matter in a thick piece, begins at the least direct gap of 2.14 eV.", "Some polarisation reaches 1 per μm at 2.52 eV, and at 3.74 eV all of them do, a spread of 1.21 eV. By axis, it is first reached at 2.52 eV across c and 3.74 eV along c.", "Up to 9 eV, the mean ε₂, smoothed, has a peak of 12 at 6.8 eV.", "The mean index rises by 0.1035 from 656 to 486 nm, for an Abbe number of 13.8, which doesn't count, since the crystal absorbs at or near those wavelengths.", "Sunlight (AM1.5G) offers 11.7 mA/cm² above the band gap of 2.14 eV, of which a film 500 nm thick on a mirror, with no reflection at its front, absorbs 6.0. With only the radiative loss of a perfect absorber with that gap, a film's efficiency would be 10.1%."], "on_the_method": {"known_error": "We have no test with 4f electrons held in the core, and in our tests on 54 other crystals with direct gaps over 1.2 eV, it missed the refractive index measured below the gap by 3% on average."}}, "run_times": {"this_property": ["Our DFT code, HSE06 single point with band energies (6 atoms, 108 k-points, bands at 2 k-points): 24 s on 16 vCPUs (AMD EPYC).", "Our DFT code, r²SCAN single point with independent-particle optics, 2 runs (6 atoms, 150 k-points): 5 s (1 k-point for the optics, 20 empty bands) and 40 s (32 empty bands) on 4 vCPUs (AMD EPYC).", "Together these used 9.4 vCPU-minutes."]}}